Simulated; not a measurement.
{"formula": "ZnCoF6", "space_group": "R-3", "property": "magnetic ground state among collinear orders", "method": {"name": "r²SCAN+U (U = 2.3 eV on Co)", "program": "dft", "known_error": "On oxides and halides with a U in our tests, it told rightly whether a magnet has a net moment or is an antiferromagnet in 158 of 184, missed measured ordered moments by 0.3 μB on average, and gave an order to 10 of 11 that really have none. Its competing phases and elements may have used one too. Put on one zero, their energies agreed within 0.13 meV per atom in nine of ten, but about one magnetic run in fifty ended in another state."}, "notes": ["The moments are spins alone, and a site's is that within a sphere whose radius is about 0.4 of its atom's shortest bond.", "In our tests on five chlorides and bromides, the gap in r²SCAN with a U was up to 1.5 eV too narrow. We have tested no fluoride, whose gap may be several eV too narrow."], "caution": "Some of these results are doubtful; see the notes after them.", "structure": {"cell": {"a": 4.887, "c": 13.047}, "sites": [["Zn", "3a", 0, 0, 0], ["Co", "3b", 0, 0, 0.5], ["F", "18f", 0.0201, 0.3097, 0.5787]], "relaxed_in": "r²SCAN+U (U = 2.3 eV on Co)", "starting_structure": "a calculated one from the Materials Project"}, "values": {"magnetic_order": "antiferromagnetic", "kind_of_order_is_decided_in_this_method": true, "net_moment_μB_per_formula_unit": 0.0, "site_moments_μB": {"Co": [0.93, -0.93]}, "list_of_orders": [{"order": "the ground state's order (spins opposed in none of the Co–Co pairs at 4.89 Å and all at 5.18 Å)", "energy_meV_per_magnetic_atom": -0.9}, {"order": "spins opposed in 2/3 of the Co–Co pairs at 4.89 Å and 1/3 at 5.18 Å", "energy_meV_per_magnetic_atom": -0.8}, {"order": "spins opposed in 2/3 of the Co–Co pairs at 4.89 Å and 2/3 at 5.18 Å", "energy_meV_per_magnetic_atom": -0.8}, {"order": "parallel spins", "energy_meV_per_magnetic_atom": 0}]}, "ground_state": {"method": "r²SCAN+U", "program": "dft", "energy_above_hull_meV_per_atom": 0}, "notes_on_the_results": {"notes": ["By their coarse meshes of k-points, the list's energies can be several meV off.", "The lowest orders that were compared lie within 1 meV per magnetic atom of each other, so in this method the crystal would order only below about 10 K, if at all, unless other pairs of spins couple more strongly.", "Spins are parallel out to 4.89 Å, and opposed in all of the Co–Co pairs at 5.18 Å and in all at 7.12 Å. The spins form alternating (001) layers, 4.3 Å apart.", "This is the lowest state found from nine collinear starts. The list's distances and energies, per Co, are from rougher runs with fewer k-points, on the structure relaxed from parallel spins. With the full k-points, and relaxed only where that promised a gain, this state lies 0.9 meV per Co below parallel spins. Relaxing this order promised next to no gain, so its structure is the one to which the parallel start relaxed. The list leaves out the state without moments, which lies at +712.", "The electrons with a U may settle in several states, and this is the lowest that a search found in this cell. With parallel spins, the high-spin state, with moments of up to 3.4 μB, lies 34 meV per atom higher."]}}